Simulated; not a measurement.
{"formula": "Ba3Ti3O6(BO3)2", "space_group": "P-62m", "property": "Bader charges", "method": {"name": "r²SCAN, with Bader's analysis of the density", "program": "our DFT code", "known_error": "In our tests on over 100 crystals, our DFT code's and VASP's mean charges of an element differed by 0.01 e in the median, and by about 0.3 e at most, in perchlorates, where our DFT code's match a calculation with all the electrons."}, "notes": ["Sites are numbered by element in the order of the structure's list, and are given only where an element's atoms differ by 0.05 e or more.", "A Bader charge is not an oxidation state: in a salt it's usually smaller, and in an alloy it also counts how the atoms share the space.", "Our own script averages the atoms' charges, and gives any maximum of the density on a bond between two like atoms of a non-metal or metalloid to those atoms.", "The remaining notes are on the crystal's structure and ground state.", "The gap in r²SCAN is typically 20 to 30% too narrow, by our tests."], "values": {"mean_charges_e": {"Ba": 1.63, "Ti": 2.37, "B": 2.39, "O": -1.4}, "charges_of_unlike_sites_e": {"O1": -1.23, "O2": -1.23, "O3": -1.57}, "mean_basin_volumes_Å3": {"Ba": 22.4, "Ti": 6.9, "B": 1.7, "O": 13.7}}, "structure": {"cell": {"a": 8.8, "c": 3.814}, "sites": [["Ba", "3f", 0.4041, 0, 0], ["Ti", "3g", 0.7657, 0, 0.5], ["B", "2d", "1/3", "2/3", 0.5], ["O", "3f", 0.7363, 0, 0], ["O", "3g", 0.1855, 0, 0.5], ["O", "6k", 0.1858, 0.6813, 0.5]], "relaxed_in": "r²SCAN", "starting_structure": "a measured one from the Crystallography Open Database"}, "ground_state": {"method": "r²SCAN", "program": "our DFT code", "energy_above_hull_meV_per_atom": 14, "magnetic_order": "none"}, "run_times": {"this_property": ["Our DFT code, r²SCAN single point with Bader charges (20 atoms, 250 k-points): 35 s on 4 vCPUs (AMD EPYC)."]}}